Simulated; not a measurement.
{"formula": "TaNbNiP", "space_group": "P2_1/m", "property": "relaxed structure and formation energy", "method": {"name": "r²SCAN", "program": "dft", "known_error": "On compounds other than oxides and halides in our tests, it missed measured formation enthalpies by 0.06 eV per atom and volumes by 1.6% on average. Its competing phases and elements may have used any of our builds. Put on one zero, their energies agreed within 0.13 meV per atom in nine of ten, but about one magnetic run in fifty ended in another state."}, "notes": ["A learned potential took the relaxation's first steps, and DFT finished it. No distortion of lower symmetry was looked for, except any that an order of spins or orbitals brings, so the crystal may be unstable against one.", "The values with spin–orbit coupling rest on a further run, with no atom moved. All the others leave it out.", "The hull is built from a list of measured and predicted phases of these elements, in the same method. Most of those were relaxed by a learned potential and then loosely by DFT, which in a few left the potential's cell as it was.", "In our tests the cohesive energies of 22 transition metals missed by 0.4 eV per atom on average, and a compound carries its elements' errors in proportion.", "The states at the Fermi level are averaged over about 0.1 eV.", "Our list of phases has no other structure of this formula, so none was compared."], "structure": {"cell": {"a": 4.994, "b": 3.494, "c": 7.003, "beta": 110.05}, "sites": [["Ta", "2e", 0.1963, 0.25, 0.4243], ["Nb", "2e", 0.1905, 0.25, 0.9255], ["Ni", "2e", 0.641, 0.25, 0.2863], ["P", "2e", 0.6395, 0.25, 0.7844]], "relaxed_in": "r²SCAN", "before_relaxation": {"source": "a calculated one from the Open Quantum Materials Database", "space_group": "P2_1/m", "cell": {"a": 5.017, "b": 3.516, "c": 7.03, "beta": 110.02}, "sites": [["Ta", "2e", 0.1961, 0.25, 0.4242], ["Nb", "2e", 0.1902, 0.25, 0.9262], ["Ni", "2e", 0.6432, 0.25, 0.2863], ["P", "2e", 0.6403, 0.25, 0.784]]}}, "values": {"formation_energy_eV_per_atom": -0.791, "energy_above_hull_meV_per_atom": 15, "cohesive_energy_eV_per_atom": 6.4, "band_gap_eV": 0.0, "states_at_fermi_level_per_eV_per_atom": 0.48, "unenhanced_sommerfeld_coefficient_mJ_per_K2_per_mol_of_atoms": 1.12, "density_g_per_cm3": 10.52, "volume_Å3_per_atom": 14.35, "magnetic_order": "none", "formation_energy_with_spin_orbit_eV_per_atom": -0.791, "band_gap_with_spin_orbit_eV": 0.0, "states_at_fermi_level_with_spin_orbit_per_eV_per_atom": 0.49, "dimensions_of_bonding": 3, "is_polar": false, "nearest_neighbours_Å": {"Ni–P": 2.19, "Nb–P": 2.59, "Ta–P": 2.59}, "neighbours": {"Ta": "3 P (2 at 2.59 and 1 at 2.73 Å), 4 Ni (2 at 2.59, 1 at 2.61 and 1 at 2.71 Å), 6 Ta (2 at 3.07, 2 at 3.34 and 2 at 3.49 Å) and 4 Nb (2 at 3.09, 1 at 3.48 and 1 at 3.52 Å)", "Nb": "4 P (3 at 2.59 and 1 at 2.74 Å), 3 Ni (2 at 2.61 and 1 at 2.75 Å), 6 Nb (2 at 3.02, 2 at 3.39 and 2 at 3.49 Å) and 4 Ta (2 at 3.09, 1 at 3.48 and 1 at 3.52 Å)", "Ni": "2 P at 2.19 Å (106° apart), 4 Ta (2 at 2.59, 1 at 2.61 and 1 at 2.71 Å) and 3 Nb (2 at 2.61 and 1 at 2.75 Å)", "P": "2 Ni at 2.19 Å (106° apart), 3 Ta (2 at 2.59 and 1 at 2.73 Å) and 4 Nb (3 at 2.59 and 1 at 2.74 Å)"}, "shortest_distances_of_other_pairs_Å": {"Ni–Ni": 3.49}, "lowest_mixture_of_other_formulas": [{"formula": "Nb5Ni4P4", "space_group": "I4/m", "share_of_atoms": 0.542, "formation_energy_eV_per_atom": -0.927, "structure_is_from": "the Materials Project"}, {"formula": "Ta4NiP", "space_group": "P4/nbm", "share_of_atoms": 0.375, "formation_energy_eV_per_atom": -0.634, "structure_is_from": "our own calculations"}, {"formula": "Nb2NiP", "space_group": "P2_1/m", "share_of_atoms": 0.083, "formation_energy_eV_per_atom": -0.799, "structure_is_from": "Alexandria"}], "energy_above_that_mixture_meV_per_atom": 15}, "notes_on_the_results": {"notes": ["Through its 3 P, Ta shares edges with 2 Ta and 1 Nb, and corners with 2 Ta (Ta–P–Ta 85°) and 10 Nb. Through its 4 P, Nb shares edges with 1 Ta and 4 Nb, and corners with 10 Ta and 4 Nb (Nb–P–Nb 85 to 139°). That count leaves out Ni.", "The formation energy is relative to bcc Ta, bcc Nb, ferromagnetic fcc Ni and black P (measured enthalpies usually start from red P or else from white P, which lies higher).", "No lower state came from starting with parallel or opposed spins."]}, "run_times": {"relaxation_and_ground_state": ["The learned potential PET-OMat, first guess at the structure, which DFT may not use (8 atoms): 9 s on 4 vCPUs (AMD EPYC).", "r²SCAN single point, 8 runs (8 atoms): from 8 s (288 k-points, light settings) to 25 s (270 k-points, spin-polarised, light settings) on 4 vCPUs (AMD EPYC), summing to 1.9 min.", "r²SCAN single point, 5 runs: from 11 s (8 atoms, 756 k-points) to 23 s (16 atoms, 135 k-points, spin-polarised, light settings) on 16 vCPUs (AMD EPYC), summing to 78 s.", "r²SCAN relaxation (8 atoms, 324 k-points, 6 steps): 13 s on 16 vCPUs (AMD EPYC).", "r²SCAN single point with band energies (8 atoms, 378 k-points, bands at 530 k-points): 10 s on 16 vCPUs (AMD EPYC).", "r²SCAN single point with density of states (8 atoms, 144 k-points, 1,152-point k-mesh for the density of states): 11 s on 16 vCPUs (AMD EPYC).", "r²SCAN+SOC single point with density of states (8 atoms, 144 k-points, 1,152-point k-mesh for the density of states): 25 s on 16 vCPUs (AMD EPYC).", "Together these used 45 vCPU-minutes."]}}